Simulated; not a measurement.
{"title": "Selective deposition: binding and first reactions of SiMe₂(tBu)(NMe₂) [(tert-butyl)(dimethylamino)dimethylsilane] on amorphous HfO₂ with 6.7 OH per nm²", "notation": "A star marks what is bound to the surface. Me is methyl, tBu is tert-butyl and NMe₂ is dimethylamido.", "series": [{"series": "Selective deposition: SiMe₂(tBu)(NMe₂) [(tert-butyl)(dimethylamino)dimethylsilane] on each surface", "what_changes": "the surface"}, {"series": "Selective deposition: each inhibitor on amorphous HfO₂ with 6.7 OH per nm²", "what_changes": "the inhibitor"}], "method": {"slab": "The slab was cut from a glass that the learned potential PET-MAD-S 1.6 quenched from the melt, and that r²SCAN+rVV10 relaxed to zero stress. Its lower part is held, and carries three split water molecules. That potential placed the water, and annealed the slab, and r²SCAN+rVV10 then chose among several forms. For this record DFT relaxed all but the 49 held atoms of the slab's 105 (Hf₂₈H₁₄O₆₃), in a periodic cell of 11.05 by 10.82 Å at 92° (1.19 nm²) that is 35 Å high.", "dft": "Plane-wave PAW DFT, with a cutoff of 540 eV (around which the plane waves fade out), the Γ point alone, Gaussian smearing of 0.01 eV and a dipole correction. Each gas is one molecule in a box, at the same cutoff. Structures were converged on r²SCAN+rVV10's own forces, to 0.03 eV/Å unless a doubt says otherwise, by our optimiser, in which a learned potential only chooses the next point. Each energy is then a single point with a search for lower electronic states, magnetic ones included. The values in HSE06-D3(BJ), optB88-vdW, rev-vdW-DF2 and ωB97M-V are such single points on r²SCAN+rVV10's structures, and not those methods' own minima or saddles. The values on a finer k-mesh are single points on the same structures.", "search_for_poses": "Poses of the whole molecule were proposed by the learned potential PET-MAD-S 1.6.0 and another learned potential, from 240 starts and by brief heating. DFT relaxed 7 of the lowest. The bound state is the lowest that stayed whole, of those and of the reactions' own starts, and a lower one may exist.", "search_for_reactions": "The sorts of reaction were chosen by rule, from the molecule's groups and the face's sites. Each was searched with the potential PET-MAD (PET-MAD-S 1.6, learned from r²SCAN without spin), with D3(BJ) added, from many docked starts at a few sites of each kind and from the lowest poses, by climbing from half-made bonds and by driving them. A second search with a learned potential proposed further paths. DFT followed the likeliest paths of the likeliest sorts, going by their tops and by how firmly their products are held. A product is its own path's, and a lower one may lie at another site. A saddle has a negative curvature in DFT, and was followed down on both sides. No barrier was searched for between the gas, the bound state and a path's own start. A lower path, or another reaction altogether, may exist.", "warnings": "The optimiser's points go through the program's interface for dynamics, which can warn of a trajectory's energy whenever the search jumps to an unrelated structure. A real change of electronic state at a given structure shows against its single point, and is then listed as a doubt.", "states": "All of these are r²SCAN+rVV10's, unless a key names another method. An atom's number is its place in the cell, and a bonded neighbour is any atom within about 1.3 times the sum of the covalent radii, which at a saddle can be a mere contact. Energies count from the surface before the step, with any arriving gas far away. An imaginary wavenumber is from DFT's curvature along a direction that the optimiser's model gave, so its size is a lower limit. A slab's gap and edges are those of the whole thin slab at its k-points, surface states and underside included, so they aren't the material's own. Where a molecule has no bound empty level, its LUMO is a state of its box. The dipole is the whole cell's, and is positive where its positive end is on top. Lists of vibrations hold the other atoms still, and so can give a smaller imaginary one. Positions are those of the molecule and the atoms that hold it, with the vacuum along +z."}, "known_errors": ["This method's transition states missed our check against measurements: r²SCAN+rVV10 put 18 of 19, mostly of small molecules on silicon and metals, lower against the gas than experiments do, and was off by 0.38 eV on average (76% of their mean size, or 3.7 decades in a rate at 250 °C), and rev-vdW-DF2 by 0.30 eV (59%). A second check judged r²SCAN+rVV10's mean errors by pass marks that we fixed beforehand. Its measurements are mostly of small molecules, and its desorptions mostly of weakly bound ones, near 200 K. The 55 free-energy barriers to desorption from metals were 22% off, mostly too high, which passes, but is no better than guessing one value for all (rev-vdW-DF2 was 30% off, mostly too low, and misses). Without Au and Ag r²SCAN+rVV10's error is 32%, which would miss. The 31 on bare oxides and graphite were 18% off, which passes (rev-vdW-DF2 was 29% off, and misses). The 20 prefactors of desorption were 1.5 decades off, mostly too high, which only just passes, but is no better than guessing one value for all. The 16 free-energy barriers to a first reaction on metals were 26% off, mostly too low, which misses (rev-vdW-DF2 was 26% off, mostly too low, and misses). The 14 free-energy barriers to a layer's decomposition on metals were 51% off, mostly too high, which misses, and is no better than guessing one value for all (rev-vdW-DF2 was 50% off, and misses). The worst was four times too high, in a perfect layer that left its fragments no free site, and 3 more layers gave no value. The 10 chances that a precursor reacts at a collision were 4.2 decades off, too high in 8, which misses, and is no better than guessing one value for all (rev-vdW-DF2 was 4.0 decades off, too high in 8, and misses). About half of those references are our estimates from the dose that saturates a face, whereas the calculation is for its best site. The 12 chances that H₂ or CH₄ reacts at a collision with a metal were 1.6 decades off, too high in 12, which passes (rev-vdW-DF2 was 1.0 decades off, too high in 10, and passes). The 43 full layers' densities were 27% off, which misses. On metals the outcome was right for 42 of 43 molecules that react on heating, and 18 of 27 that leave whole, which misses. Another 5 of its slowest cases hadn't ended. No rate was checked for a precursor of Mo, Ru or Hf, on a native oxide, or for any precursor on a layer.", "In r²SCAN+rVV10, 39 bound states moved by 0.02 eV on average (1% of the binding), and by 0.2 eV at most. The tops of 34 fastest reactions moved by 0.11 eV (11% of the barrier): four were lower by 0.1 to 0.5 eV, and three were higher, the worst by 0.8 and 1.2 eV. Once a slower reaction's top fell by 0.5 eV, which made it the fastest. Both searches share their potentials and their rules for sites, so they can miss the same path.", "Outside the rates, energies are electronic ones, extrapolated to no smearing, with no zero-point, thermal or entropy terms and no spin–orbit coupling. They hold for this slab and coverage, and the slab's size wasn't varied for this case.", "The face is one ideal slab, without steps, defects or impurities other than any that its description names, and it carries one such molecule in each cell.", "These are calculated steps on ideal slabs, and no forecast of whether or where a film grows, even where the methods agree. A rule that we built on such steps called 22 of 50 published cases of selective deposition rightly (44%), where always saying “no selectivity” gets 25."], "doubts": ["This is one patch of 1.2 nm² of one glass, whose sites differ from each other and from other patches'."], "binding": {"value": {"quantity": "adsorption energy, which is negative where it binds. With its sign turned it's the barrier to desorption, if none lies in the way of adsorption", "eV": {"r²SCAN+rVV10": -1.19, "HSE06-D3(BJ)": -1.33, "optB88-vdW": -1.27, "rev-vdW-DF2": -0.97, "ωB97M-V": -1.23, "r²SCAN+rVV10 on a finer k-mesh": -1.19}, "agreement": "The slab's 5 methods with dispersion agree on the sign, and span 0.36 eV, or 30% of r²SCAN+rVV10's value."}, "relaxed_poses_above_the_lowest_in_r²SCAN+rVV10_eV": "0.00, 0.00, 0.03, 0.04, 0.10, 0.10, 0.22. These are the relaxations' own energies, before any search for a lower magnetic state.", "held_by": "1 hydrogen bond between its N and the face's H", "shortest_distances_Å": {"its N to the face's H": 1.84}, "states": {"the surface alone": {"bonded_neighbours_Å": {"Hf73": "O59 1.95, O63 2.05, O76 2.08, O77 2.09, O66 2.20, O67 2.23", "H99": "O72 0.96"}, "bader_charges_e": {"Hf73": 2.67, "H99": 0.59}, "gap_eV": {"r²SCAN+rVV10": 4.29, "HSE06-D3(BJ)": 5.31}, "band_edges_from_the_vacuum_eV": {"r²SCAN+rVV10": {"highest_filled": -5.69, "lowest_empty": -1.4}, "HSE06-D3(BJ)": {"highest_filled": -6.39, "lowest_empty": -1.07}}, "dipole_e_Å": 0.45}, "the free molecule": {"bonded_neighbours_Å": {"Si106": "N129 1.73, C107 1.87, C111 1.87, C116 1.91", "H112": "C111 1.09", "N129": "C128 1.45, C130 1.45, Si106 1.73"}, "bader_charges_e": {"Si106": 2.99, "H112": 0.0, "N129": -1.53}, "homo_lumo_gap_eV": {"r²SCAN+rVV10": 4.62, "HSE06-D3(BJ)": 4.98}}, "the bound molecule": {"bonded_neighbours_Å": {"Hf73": "O59 1.96, O63 2.06, O76 2.08, O77 2.10, O66 2.20, O67 2.23", "H99": "O72 0.99", "Si106": "N129 1.77, C107 1.87, C111 1.87, C116 1.90", "H112": "C111 1.10", "N129": "C130 1.46, C128 1.46, Si106 1.77"}, "bader_charges_e": {"Hf73": 2.67, "H99": 0.61, "Si106": 2.98, "H112": 0.02, "N129": -1.49, "sum over the atoms from the gas": 0.05}, "gap_eV": {"r²SCAN+rVV10": 4.3, "HSE06-D3(BJ)": 5.29}, "dipole_e_Å": 0.7}}, "vibrations": {"method": "r²SCAN+rVV10, harmonic, with imaginary wavenumbers written as negative", "moving_atoms": "C8H22NSi", "zero_point_energy_less_the_reactants_eV": 0.08, "wavenumbers_per_cm": [3120, 3102, 3101, 3090, 3088, 3084, 3082, 3081, 3080, 3077, 3059, 3053, 3041, 3021, 3013, 3005, 2996, 2990, 2985, 2980, 2965, 2955, 1520, 1510, 1503, 1499, 1496, 1490, 1481, 1477, 1475, 1472, 1470, 1458, 1455, 1441, 1437, 1433, 1413, 1382, 1381, 1285, 1273, 1258, 1227, 1213, 1204, 1171, 1161, 1123, 1076, 1054, 1025, 1020, 974, 966, 952, 948, 879, 831, 826, 825, 788, 779, 696, 685, 627, 554, 417, 403, 394, 356, 350, 336, 309, 295, 281, 267, 261, 247, 240, 229, 223, 204, 199, 194, 176, 155, 126, 82, 69, 63, 56, 53, 47, 29]}, "positions_Å": "O59 6.99 -0.36 13.49; O63 8.86 1.72 14.23; O66 6.57 1.87 15.08; O67 8.25 -2.05 14.84; O72 5.12 2.85 17.56; Hf73 7.92 0.14 15.14; O76 9.94 -0.30 15.39; O77 6.53 -0.13 16.68; H99 5.79 2.89 18.28; Si106 8.52 3.26 19.07; C107 8.27 4.99 18.42; H108 9.20 5.37 17.98; H109 7.94 5.72 19.16; H110 7.52 4.94 17.63; C111 8.95 2.16 17.61; H112 8.11 2.23 16.91; H113 9.15 1.12 17.87; H114 9.83 2.55 17.09; C115 11.25 3.49 19.64; C116 9.92 3.23 20.36; C117 9.98 1.86 21.04; C118 9.72 4.31 21.42; H119 12.07 3.53 20.36; H120 11.49 2.70 18.92; H121 11.23 4.45 19.10; H122 10.09 1.04 20.32; H123 10.84 1.81 21.72; H124 9.09 1.66 21.64; H125 9.69 5.31 20.98; H126 8.80 4.17 21.99; H127 10.55 4.30 22.14; C128 6.70 1.27 19.82; N129 6.97 2.70 19.69; C130 6.34 3.44 20.78; H131 7.08 0.86 20.77; H132 5.62 1.09 19.80; H133 7.13 0.71 19.00; H134 6.64 3.06 21.76; H135 6.61 4.50 20.74; H136 5.25 3.36 20.71"}, "reactions": [{"sort": "exchange of its NMe₂ with the face's O–H", "equation": "O–H* + SiMe₂(tBu)(NMe₂) → O–SiMe₂(tBu)* + HNMe₂", "reacting_bonds": {"where_the_path's_search_began": "at an OH bonded to two Hf, with that group's own hydrogen", "bonds_to_form": ["H99–N129", "Si106–O72"], "bonds_to_break": ["O72–H99"], "bonds_free_to_break_or_stay": ["Si106–N129"]}, "outcome": "Two saddles were found on the path.", "values": [{"quantity": "barrier, from the bound molecule to the highest saddle", "eV": {"r²SCAN+rVV10": 1.3, "HSE06-D3(BJ)": 1.46, "optB88-vdW": 1.27, "rev-vdW-DF2": 1.24, "ωB97M-V": 1.3, "r²SCAN+rVV10 on a finer k-mesh": 1.31}, "agreement": "The slab's 5 methods with dispersion span 0.22 eV, or 17% of r²SCAN+rVV10's value."}, {"quantity": "energy of the highest saddle, from the reactants apart", "eV": {"r²SCAN+rVV10": 0.11, "HSE06-D3(BJ)": 0.13, "optB88-vdW": 0.01, "rev-vdW-DF2": 0.27, "ωB97M-V": 0.07, "r²SCAN+rVV10 on a finer k-mesh": 0.11}, "agreement": "The slab's 5 methods with dispersion agree on the sign, and span 0.26 eV, or 236% of r²SCAN+rVV10's value."}, {"quantity": "reaction energy with all the products on the surface, from the reactants apart", "eV": {"r²SCAN+rVV10": -1.39, "HSE06-D3(BJ)": -1.53, "optB88-vdW": -1.5, "rev-vdW-DF2": -1.16, "ωB97M-V": -1.44, "r²SCAN+rVV10 on a finer k-mesh": -1.38}, "agreement": "The slab's 5 methods with dispersion agree on the sign, and span 0.37 eV, or 27% of r²SCAN+rVV10's value."}, {"quantity": "reaction energy with the by-product in the gas, from the reactants apart", "eV": {"r²SCAN+rVV10": -1.01, "HSE06-D3(BJ)": -1.13, "optB88-vdW": -1.03, "rev-vdW-DF2": -0.83, "ωB97M-V": -1.04, "r²SCAN+rVV10 on a finer k-mesh": -1.01}, "agreement": "The slab's 5 methods with dispersion agree on the sign, and span 0.30 eV, or 30% of r²SCAN+rVV10's value."}, {"quantity": "desorption energy of the by-product, which includes the surface's relaxation afterwards, with no barrier searched for", "eV": {"r²SCAN+rVV10": 0.38, "HSE06-D3(BJ)": 0.4, "optB88-vdW": 0.47, "rev-vdW-DF2": 0.33, "ωB97M-V": 0.41, "r²SCAN+rVV10 on a finer k-mesh": 0.38}, "agreement": "The slab's 5 methods with dispersion agree on the sign, and span 0.14 eV, or 37% of r²SCAN+rVV10's value."}], "states": [{"state": "the path's start", "is": "a minimum", "energy_eV": -0.89, "lengths_Å": {"H99–N129": 1.94, "Si106–O72": 3.71, "O72–H99": 0.99, "Si106–N129": 1.76}, "bonded_neighbours_Å": {"O72": "H99 0.99, Hf74 2.13, Hf55 2.17", "H99": "O72 0.99", "Si106": "N129 1.76, C111 1.87, C107 1.87, C116 1.91", "N129": "C130 1.46, C128 1.46, Si106 1.76"}, "bader_charges_e": {"O72": -1.34, "H99": 0.61, "Si106": 2.98, "N129": -1.48, "sum over the atoms from the gas": 0.03}, "gap_eV": {"r²SCAN+rVV10": 4.16, "HSE06-D3(BJ)": 4.97}, "dipole_e_Å": 0.61, "other_bonds_since_the_reactants": "O51–Hf55 parted"}, {"state": "saddle 1", "is": "a saddle", "energy_eV": -0.66, "lengths_Å": {"H99–N129": 1.23, "Si106–O72": 3.46, "O72–H99": 1.31, "Si106–N129": 1.83}, "angles_deg": {"O72–H99–N129": 179, "Si106–N129–H99": 104, "H99–O72–Si106": 31, "N129–Si106–O72": 46}, "imaginary_wavenumber_per_cm": 648, "bonded_neighbours_Å": {"O72": "Hf74 2.07, Hf55 2.08", "H99": "N129 1.23", "Si106": "N129 1.83, C111 1.86, C107 1.86, C116 1.90", "N129": "H99 1.23, C128 1.48, C130 1.48, Si106 1.83"}, "bader_charges_e": {"O72": -1.34, "H99": 0.56, "Si106": 2.95, "N129": -1.42}, "gap_eV": {"r²SCAN+rVV10": 4.28, "HSE06-D3(BJ)": 4.94}, "dipole_e_Å": 0.99, "other_bonds_since_the_reactants": "O51–Hf55 parted"}, {"state": "intermediate 1", "is": "a minimum", "energy_eV": -0.68, "lengths_Å": {"H99–N129": 1.1, "Si106–O72": 3.55, "O72–H99": 1.59, "Si106–N129": 1.85}, "other_bonds_since_the_reactants": "O51–Hf55 parted"}, {"state": "saddle 2", "is": "a saddle", "energy_eV": 0.11, "lengths_Å": {"H99–N129": 1.02, "Si106–O72": 2.26, "O72–H99": 1.9, "Si106–N129": 2.03}, "angles_deg": {"O72–H99–N129": 117, "Si106–N129–H99": 98, "H99–O72–Si106": 70, "N129–Si106–O72": 72}, "imaginary_wavenumber_per_cm": 88, "bonded_neighbours_Å": {"O72": "Hf74 2.04, Hf55 2.11, Si106 2.26", "H99": "N129 1.02", "Si106": "C107 1.88, C111 1.90, C116 1.97, N129 2.03, O72 2.26", "N129": "H99 1.02, C128 1.48, C130 1.49, Si106 2.03"}, "bader_charges_e": {"O72": -1.38, "H99": 0.46, "Si106": 2.88, "N129": -1.25}, "gap_eV": {"r²SCAN+rVV10": 4.34, "HSE06-D3(BJ)": 5.26}, "dipole_e_Å": 0.62}, {"state": "the path's end", "is": "a minimum", "energy_eV": -1.39, "lengths_Å": {"H99–N129": 1.02, "Si106–O72": 1.68, "O72–H99": 4.11, "Si106–N129": 4.9}, "bonded_neighbours_Å": {"O72": "Si106 1.68, Hf74 2.15, Hf55 2.31", "H99": "N129 1.02", "Si106": "O72 1.68, C111 1.87, C107 1.88, C116 1.90", "N129": "H99 1.02, C130 1.44, C128 1.45"}, "bader_charges_e": {"O72": -1.55, "H99": 0.38, "Si106": 3.01, "N129": -1.09}, "gap_eV": {"r²SCAN+rVV10": 3.7, "HSE06-D3(BJ)": 4.8}, "dipole_e_Å": 0.34}, {"state": "the surface after the step", "is": "a minimum", "lengths_Å": {"Si106–O72": 1.67}, "bonded_neighbours_Å": {"O72": "Si106 1.67, Hf74 2.16, Hf55 2.28", "Si106": "O72 1.67, C107 1.87, C111 1.87, C116 1.91"}, "bader_charges_e": {"Si106": 3.01}, "gap_eV": {"r²SCAN+rVV10": 4.29, "HSE06-D3(BJ)": 5.39}, "band_edges_from_the_vacuum_eV": {"r²SCAN+rVV10": {"highest_filled": -5.69, "lowest_empty": -1.4}, "HSE06-D3(BJ)": {"highest_filled": -6.39}}, "dipole_e_Å": 0.44}, {"state": "the leaving gas", "is": "a molecule of C₂H₇N", "lengths_Å": {"H99–N129": 1.01}, "bonded_neighbours_Å": {"H99": "N129 1.01", "N129": "H99 1.01, C130 1.45, C128 1.45"}, "bader_charges_e": {"H99": 0.34, "N129": -1.03}, "homo_lumo_gap_eV": {"r²SCAN+rVV10": 5.14, "HSE06-D3(BJ)": 5.59}}], "vibrations_at_its_top": {"method": "r²SCAN+rVV10, harmonic, with imaginary wavenumbers written as negative", "moving_atoms": "C8H22NO2Si", "zero_point_energy_less_the_reactants_eV": 0.19, "wavenumbers_per_cm": [3335, 3183, 3151, 3150, 3136, 3131, 3125, 3117, 3116, 3110, 3106, 3087, 3071, 3059, 3057, 3039, 3033, 3020, 3015, 2996, 2988, 2986, 1529, 1516, 1512, 1505, 1502, 1497, 1488, 1480, 1477, 1476, 1470, 1461, 1450, 1447, 1444, 1442, 1416, 1407, 1381, 1378, 1288, 1283, 1269, 1244, 1204, 1199, 1185, 1130, 1091, 1048, 1023, 1021, 1018, 951, 941, 933, 905, 850, 826, 818, 794, 767, 677, 656, 650, 568, 539, 501, 484, 436, 421, 417, 403, 369, 359, 354, 342, 333, 319, 301, 293, 281, 271, 264, 243, 242, 220, 217, 211, 201, 185, 176, 142, 107, 95, 75, 56, 39, 16, -99]}, "positions_Å": {"saddle 2": "Hf55 4.20 4.70 16.82; O72 5.05 2.90 17.50; Hf74 4.91 1.44 16.07; H99 6.78 3.69 17.41; Si106 5.97 3.01 19.56; C107 6.13 1.14 19.65; H108 5.72 0.84 20.62; H109 7.15 0.75 19.61; H110 5.55 0.62 18.89; C111 4.18 3.40 20.08; H112 3.46 3.37 19.27; H113 4.08 4.34 20.63; H114 3.91 2.60 20.78; C115 6.15 3.00 22.41; C116 6.89 3.61 21.19; C117 6.86 5.13 21.41; C118 8.34 3.11 21.31; H119 5.13 3.38 22.50; H120 6.12 1.91 22.38; H121 6.69 3.28 23.32; H122 7.28 5.37 22.39; H123 7.43 5.69 20.67; H124 5.84 5.52 21.40; H125 8.40 2.02 21.22; H126 9.01 3.54 20.57; H127 8.74 3.37 22.29; C128 8.12 4.88 18.36; N129 7.38 3.60 18.24; C130 8.34 2.51 17.90; H131 8.82 4.83 19.19; H132 8.69 5.03 17.44; H133 7.41 5.68 18.51; H134 7.80 1.59 17.73; H135 8.89 2.80 17.00; H136 9.04 2.37 18.73", "the surface after the step": "Hf55 4.20 4.68 16.79; O72 5.16 2.81 17.67; Hf74 4.93 1.34 16.10; Si106 5.91 2.53 19.14; C107 5.66 0.73 19.59; H108 6.00 0.56 20.61; H109 6.17 0.02 18.93; H110 4.59 0.48 19.57; C111 5.09 3.48 20.52; H112 4.01 3.51 20.36; H113 5.41 4.51 20.66; H114 5.27 2.96 21.47; C115 8.40 2.64 20.40; C116 7.77 2.94 19.03; C117 8.00 4.41 18.68; C118 8.48 2.09 17.97; H119 7.94 3.23 21.20; H120 8.32 1.59 20.67; H121 9.47 2.90 20.38; H122 9.07 4.61 18.58; H123 7.53 4.66 17.72; H124 7.62 5.09 19.45; H125 8.35 1.02 18.14; H126 8.12 2.34 16.97; H127 9.56 2.30 17.99"}}, {"sort": "scission of its Si–NMe₂ bond", "equation": "SiMe₂(tBu)(NMe₂) → SiMe₂(tBu)* + NMe₂*, with further changes of bonds", "outcome": "All the structures that it had calculated, on any proposed path, were then linked to their near neighbours. The top that is given is the highest structure on the lowest such chain from the whole molecule to a product of this sort, perhaps at another site. That product lies at about -2.0 eV in r²SCAN+rVV10, but the products that are given are the first search's. Any doubts or notes on a saddle or a path are the first search's.", "doubts": ["Its top is the highest structure on the lowest way through all that DFT's search calculated, and may be no true saddle."], "values": [{"quantity": "barrier, from the bound molecule to the approximate top", "eV": {"HSE06-D3(BJ)": 1.71, "optB88-vdW": 1.5, "rev-vdW-DF2": 1.41, "ωB97M-V": 1.69, "r²SCAN+rVV10 on a finer k-mesh": 1.57}}, {"quantity": "energy of the approximate top, from the reactants apart", "eV": {"HSE06-D3(BJ)": 0.39, "optB88-vdW": 0.23, "rev-vdW-DF2": 0.43, "ωB97M-V": 0.46, "r²SCAN+rVV10 on a finer k-mesh": 0.38}}, {"quantity": "reaction energy with all the products on the surface, from the reactants apart", "eV": {"r²SCAN+rVV10": -2.36, "HSE06-D3(BJ)": -2.42, "optB88-vdW": -2.38, "rev-vdW-DF2": -2.08, "ωB97M-V": -2.42, "r²SCAN+rVV10 on a finer k-mesh": -2.36}, "agreement": "The slab's 5 methods with dispersion agree on the sign, and span 0.34 eV, or 14% of r²SCAN+rVV10's value."}], "states": [{"state": "the approximate top", "lengths_Å": {"Si106–O103": 2.38, "N129–Hf71": 4.32, "Si106–N129": 1.92}, "bonded_neighbours_Å": {"Hf71": "O100 2.02, O56 2.02, O80 2.06, O70 2.12, O67 2.20, O61 2.24", "O103": "Hf55 1.91", "Si106": "C107 1.87, C111 1.90, C116 1.93, N129 1.92", "N129": "H104 1.07, C130 1.47, C128 1.48, Si106 1.92"}, "bader_charges_e": {"Hf71": 2.7, "O103": -1.3, "Si106": 2.91, "N129": -1.36}, "gap_eV": {"r²SCAN+rVV10": 4.24, "HSE06-D3(BJ)": 4.97}, "dipole_e_Å": 0.86}, {"state": "the path's end", "is": "a minimum", "energy_eV": -2.36, "lengths_Å": {"Si106–O103": 1.63, "N129–Hf71": 2.43, "Si106–N129": 4.05}, "bonded_neighbours_Å": {"Hf71": "O100 2.06, O80 2.07, O56 2.08, O70 2.14, O67 2.22, O61 2.30, N129 2.43", "O103": "Si106 1.63, Hf55 2.04", "Si106": "O103 1.63, C111 1.87, C107 1.89, C116 1.90", "N129": "H104 1.02, C130 1.47, C128 1.47, Hf71 2.43"}, "bader_charges_e": {"Hf71": 2.72, "O103": -1.55, "Si106": 3.03, "N129": -1.1, "sum over the atoms from the gas": 0.49}, "gap_eV": {"r²SCAN+rVV10": 4.28, "HSE06-D3(BJ)": 5.16}, "dipole_e_Å": 0.66, "other_bonds_since_the_reactants": "H104–N129 formed, and O103–H104 parted"}], "notes_on_the_results": {"doubts": ["By the path's end, H104–N129 formed, and O103–H104 parted too. The energies include that."]}}], "rates": {"about": "Rates are by transition-state theory, from each named method's energies on r²SCAN+rVV10's structures, with a value for each temperature. The spread is the range of the methods' logarithms. rev-vdW-DF2 and optB88-vdW are close kin, so their agreement shows little. Gases are ideal, with their translation, rigid rotation, symmetry number and spin. Calculated vibrations are r²SCAN+rVV10's harmonic ones, of the whole molecule and of the surface's light atoms that it engages. A small imaginary one counts as real, and any under 50 cm⁻¹ is raised to that. Estimated vibrations come from a rule of ours, which turns a gas's rigid motions into soft vibrations and is fitted to calculated ones, so their prefactors are only typical ones. On 919 calculated states, most of them outside that fit, it misses the free energy's thermal part by 12% on average (about 13-fold in a rate at 280 °C), and by far more with bulky ligands, so it's shifted to match a like calculated state where there is one. Every site is taken to cover 0.2 nm², to match the calculated one, to ignore its neighbours and to trap each molecule that strikes it while it's empty. Desorption follows from that by detailed balance. “At once” marks a constant over kT/h, about 10¹³ s⁻¹, where this theory fails and no spread is given. A reaction's rate is how fast an unreacted site is converted for good, if that were its only reaction. A product can fall back until its by-product leaves, or until a further step uses it up, which is assumed to take a second. Only the time that a site spends unreacted is counted, so a rate can exceed that step's. The rate includes the wait for a molecule, so it can't exceed the collisions, and methods that all reach that limit may still differ on the barrier. Tunnelling, other conformers and a weakly bound molecule's free gliding are left out, so the spread isn't the whole error. These are single steps on an ideal face, and not rates of growth.", "celsius": [150, 250, 350, 450], "gas_pressure_Pa": 10, "log10_collisions_with_a_site_per_second": [4.3, 4.3, 4.2, 4.2], "the_whole_molecule": {"vibrations": "calculated", "entropy_of_adsorption_J_per_mol_K_at_250_C_and_1_bar": -216, "desorption": {"log10_prefactor_per_second_at_250_C": 19.3, "arrhenius_activation_energy_eV_at_250_C": {"r²SCAN+rVV10": 1.08, "rev-vdW-DF2": 0.86, "optB88-vdW": 1.15, "HSE06-D3(BJ)": 1.22, "ωB97M-V": 1.11}, "log10_rate_constant_per_second": {"r²SCAN+rVV10": [6.5, 8.9, 10.6, 11.8], "rev-vdW-DF2": [9.0, 11.0, 12.3, "at once"], "optB88-vdW": [5.5, 8.2, 10.0, 11.2], "HSE06-D3(BJ)": [4.8, 7.6, 9.5, 10.8], "ωB97M-V": [6.0, 8.6, 10.3, 11.5], "spread": [4.2, 3.4, 2.8, null]}}, "log10_share_of_sites_taken_if_it_did_not_react": {"r²SCAN+rVV10": [-2.2, -4.7, -6.4, -7.6], "rev-vdW-DF2": [-4.7, -6.7, -8.1, -9.1], "optB88-vdW": [-1.3, -3.9, -5.7, -7.0], "HSE06-D3(BJ)": [-0.6, -3.3, -5.2, -6.6], "ωB97M-V": [-1.7, -4.3, -6.1, -7.3], "spread": [4.1, 3.4, 2.9, 2.5]}}, "reactions": [{"equation": "O–H* + SiMe₂(tBu)(NMe₂) → O–SiMe₂(tBu)* + HNMe₂", "vibrations": "calculated", "over_its_transition_state_from_the_bound_molecule": {"log10_prefactor_per_second_at_250_C": 11.0, "arrhenius_activation_energy_eV_at_250_C": {"r²SCAN+rVV10": 1.38, "rev-vdW-DF2": 1.33, "optB88-vdW": 1.36, "HSE06-D3(BJ)": 1.54, "ωB97M-V": 1.38}, "log10_rate_constant_per_second": {"r²SCAN+rVV10": [-5.4, -2.3, -0.1, 1.4], "rev-vdW-DF2": [-4.8, -1.7, 0.3, 1.8], "optB88-vdW": [-5.1, -2.0, 0.1, 1.6], "HSE06-D3(BJ)": [-7.3, -3.8, -1.4, 0.3], "ωB97M-V": [-5.4, -2.3, -0.2, 1.4], "spread": [2.5, 2.1, 1.7, 1.5]}}, "log10_reverse_rate_constant_per_second": {"r²SCAN+rVV10": [-8.1, -4.5, -2.1, -0.4], "rev-vdW-DF2": [-7.3, -3.9, -1.6, 0.1], "optB88-vdW": [-8.3, -4.7, -2.3, -0.5], "HSE06-D3(BJ)": [-10.1, -6.1, -3.5, -1.6], "ωB97M-V": [-8.3, -4.7, -2.3, -0.6], "spread": [2.8, 2.2, 1.9, 1.7]}, "desorption_of_its_by_product": {"log10_rate_constant_per_second": {"r²SCAN+rVV10": ["at once", "at once", "at once", "at once"], "rev-vdW-DF2": ["at once", "at once", "at once", "at once"], "optB88-vdW": [12.4, "at once", "at once", "at once"], "HSE06-D3(BJ)": ["at once", "at once", "at once", "at once"], "ωB97M-V": ["at once", "at once", "at once", "at once"]}}, "log10_chance_that_a_colliding_molecule_reacts_before_it_leaves": {"r²SCAN+rVV10": [-11.9, -11.2, -10.7, -10.4], "rev-vdW-DF2": [-13.8, -12.7, -12.0, -11.5], "optB88-vdW": [-10.7, -10.2, -9.9, -9.6], "HSE06-D3(BJ)": [-12.1, -11.4, -10.9, -10.5], "ωB97M-V": [-11.5, -10.9, -10.4, -10.1], "spread": [3.1, 2.5, 2.1, 1.9]}, "log10_rate_per_site_per_second_if_it_were_the_only_reaction": {"r²SCAN+rVV10": [-7.6, -6.9, -6.5, -6.2], "rev-vdW-DF2": [-9.5, -8.5, -7.8, -7.3], "optB88-vdW": [-6.4, -6.0, -5.7, -5.5], "HSE06-D3(BJ)": [-7.1, -6.7, -6.3], "ωB97M-V": [-6.2, -5.9]}}, {"equation": "SiMe₂(tBu)(NMe₂) → SiMe₂(tBu)* + NMe₂*, with further changes of bonds", "note": "An approximate top stands in for its transition state, so its rate is rough.", "vibrations": "calculated and estimated", "over_its_transition_state_from_the_bound_molecule": {"log10_prefactor_per_second_at_250_C": 12.0, "log10_rate_constant_per_second": {"rev-vdW-DF2": [-5.1, -1.8, 0.4, 2.0], "optB88-vdW": [-6.1, -2.7, -0.3, 1.4], "HSE06-D3(BJ)": [-8.7, -4.7, -2.1, -0.1], "ωB97M-V": [-8.4, -4.5, -1.8, 0.1]}}, "log10_rate_per_site_per_second_if_it_were_the_only_reaction": {"rev-vdW-DF2": [-9.8, -8.6, -7.7, -7.1], "optB88-vdW": [-7.4, -6.0, -5.6], "HSE06-D3(BJ)": [-9.3, -8.1, -7.3, -6.7], "ωB97M-V": [-10.1, -8.8]}}]}, "run_times": ["placing of the adsorbate's starts, by geometry alone: 5 s on 4 vCPUs (AMD EPYC).", "relaxations with a learned potential, and not DFT, 2 runs (136 atoms): 2 to 61 s each on one shared H100.", "anneals by molecular dynamics, and relaxations with a learned potential, and not DFT, 3 runs (126 to 136 atoms): 35 to 83 s each on one shared H100.", "search for poses with the learned potential PET-MAD-S 1.6.0 and D3 (136 atoms): 1,184 s on 16 vCPUs (Intel Xeon).", "r²SCAN+rVV10 relaxation, with the learned potential PET-MAD choosing the steps, 15 runs (105 to 136 atoms): 51 to 372 s each on 16 vCPUs (AMD EPYC, Intel Xeon).", "r²SCAN+rVV10 single point, with a search for lower electronic states, 21 runs (105 to 136 atoms): 91 to 1,084 s each on 16 vCPUs (AMD EPYC, Intel Xeon).", "r²SCAN+rVV10 relaxation of a molecule in the DFT code, with the learned potential PET-MAD choosing the steps, 2 runs (10 to 31 atoms): 23 to 53 s each on 8 vCPUs (AMD EPYC).", "r²SCAN+rVV10 single point of a molecule in the DFT code, with a search for lower electronic states, 4 runs (10 to 31 atoms): 21 to 129 s each on 8 vCPUs (AMD EPYC, Intel Xeon).", "search for the step's paths with the learned potential PET-MAD and D3(BJ), 2 runs (136 atoms): 4,285 to 4,706 s each on 16 vCPUs (AMD EPYC, Intel Xeon).", "first guesses at the step's saddles with the learned potential PET-MAD and D3(BJ), 2 runs (136 atoms): 593 to 760 s each on 16 vCPUs (AMD EPYC).", "searches for saddles and their ends with a learned potential, and not DFT, 6 runs (136 atoms): 38 to 410 s each on one shared H100.", "turning groups about their bonds, with no energies, 2 runs: 5 s each on 4 vCPUs (AMD EPYC).", "checks of the proposed structures with the learned potential PET-MAD and D3(BJ), 2 runs (136 atoms): 278 to 462 s each on 8 vCPUs (AMD EPYC).", "r²SCAN+rVV10 search for saddles and their ends in the DFT code, with the learned potential PET-MAD choosing the steps, 2 runs (136 atoms): 6,481 to 8,655 s each on 32 vCPUs (Intel Xeon).", "rev-vdW-DF2 single point of a molecule in the DFT code, with a search for lower electronic states, 2 runs (10 to 31 atoms): 49 to 86 s each on 8 vCPUs (Intel Xeon).", "optB88-vdW single point of a molecule in the DFT code, with a search for lower electronic states, 2 runs (10 to 31 atoms): 20 to 100 s each on 8 vCPUs (Intel Xeon).", "HSE06-D3(BJ) single point of a molecule in the DFT code, with a search for lower electronic states (31 atoms): 67 s on 16 vCPUs (Intel Xeon).", "ωB97M-V single point of a molecule in the DFT code, with a search for lower electronic states (31 atoms): 252 s on 16 vCPUs (Intel Xeon).", "HSE06-D3(BJ) single point of a molecule in the DFT code, with a search for lower electronic states (10 atoms): 47 s on 8 vCPUs (Intel Xeon).", "ωB97M-V single point of a molecule in the DFT code, with a search for lower electronic states (10 atoms): 123 s on 8 vCPUs (Intel Xeon).", "rev-vdW-DF2 single point, with a search for lower electronic states, 3 runs (105 to 136 atoms): 53 to 276 s each on 16 vCPUs (AMD EPYC, Intel Xeon).", "optB88-vdW single point, with a search for lower electronic states, 3 runs (105 to 136 atoms): 46 to 307 s each on 16 vCPUs (AMD EPYC, Intel Xeon).", "HSE06-D3(BJ) single point, with a search for lower electronic states (105 atoms): 24 s on one H200.", "ωB97M-V single point, with a search for lower electronic states (105 atoms): 50 s on one H200.", "rev-vdW-DF2 single points on 5 structures in the DFT code, with a search for lower electronic states (136 atoms): 1,100 s on 16 vCPUs (Intel Xeon).", "optB88-vdW single points on 5 structures in the DFT code, with a search for lower electronic states (136 atoms): 593 s on 16 vCPUs (Intel Xeon).", "HSE06-D3(BJ) single points on 5 structures in the DFT code, with a search for lower electronic states (136 atoms): 7,961 s on 16 vCPUs (Intel Xeon).", "ωB97M-V single points on 5 structures in the DFT code, with a search for lower electronic states (136 atoms): 9,712 s on 16 vCPUs (AMD EPYC).", "r²SCAN+rVV10 single points on 5 structures in the DFT code, with a search for lower electronic states (136 atoms): 3,421 s on 16 vCPUs (Intel Xeon).", "rev-vdW-DF2 single points on 3 structures in the DFT code, with a search for lower electronic states (136 atoms): 265 s on 16 vCPUs (AMD EPYC).", "optB88-vdW single points on 3 structures in the DFT code, with a search for lower electronic states (136 atoms): 252 s on 16 vCPUs (AMD EPYC).", "HSE06-D3(BJ) single points on 3 structures in the DFT code, with a search for lower electronic states (136 atoms): 1,744 s on 16 vCPUs (AMD EPYC).", "a run of the DFT code that needed more memory (136 atoms): 1,257 s on 16 vCPUs (Intel Xeon).", "ωB97M-V single points on 3 structures in the DFT code, with a search for lower electronic states (136 atoms): 5,650 s on 32 vCPUs (Intel Xeon).", "r²SCAN+rVV10 single points on 3 structures in the DFT code, with a search for lower electronic states (136 atoms): 1,151 s on 16 vCPUs (AMD EPYC).", "r²SCAN+rVV10 force constants by finite differences in the DFT code, 19 runs (105 to 136 atoms): 128 to 3,204 s each on 16 vCPUs (AMD EPYC, Intel Xeon).", "r²SCAN+rVV10 force constants by finite differences in the DFT code, 2 runs (10 to 31 atoms): 216 to 4,009 s each on 8 vCPUs (AMD EPYC, Intel Xeon).", "HSE06-D3(BJ) single point, with a search for lower electronic states, 2 runs (136 atoms): 780 to 2,289 s each on 16 vCPUs (Intel Xeon).", "ωB97M-V single point, with a search for lower electronic states, 2 runs (136 atoms): 1,738 to 2,029 s each on 16 vCPUs (AMD EPYC)."]}